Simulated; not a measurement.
{"material": "amorphous SiO₂/largely crystalline HfO₂ with an oxide layer of Y, at 10.9×10¹⁴ cations/cm²", "family": "thinner and thicker dipole layers between amorphous silica and largely crystalline hafnia", "design": {"dopant": "Y", "codopant": null, "share": 50, "cations": 12}, "added_cations_1e14_per_cm2": {"Y": 10.88}, "method": "Learned potentials made this structure. NEP89 quenched the two films, and PET-MAD relaxed them, and then, with every mass set to 25 u, melted the middle of the stack at 5000 K, held it at 3200 K for 4.5 ps, cooled it to 1400 K in 9 ps and then to 100 K, and relaxed it. r²SCAN at 500 eV (PAW, Γ point, dipole correction) then relaxed it for up to 12 steps, towards 0.12 eV/Å. Atoms tagged 0 stayed where the potentials put them, and those tagged 2 moved as one body. The undoped stacks' and crystalline oxides' values were calculated beforehand in the DFT code, with the same PAW files. A threshold shift is the vacuum step of a blank, which is the same stack with a layer of HfO₂, less this stack's. The blank's layer has as many cations as this one. What HSE06 adds to the blank is taken from a blank with eight. No cell was tested for whether bonds still join the silica to the hafnia.", "check_against_measurements": "At this dose the method failed its check. With La, Al and Y, mean shifts from the blank were 0.37 V off, where predicting no shift gives 0.29, though the three came out in the measured order. From the stack with no layer, which wasn't the check's zero, they were 0.20 V off. The measured values were interpolated or scaled from other doses, and the other elements and quantities are unchecked at this one. Measured with Y alone, in other stacks: −0.14 V for 0.1 nm of its oxide, and −0.22 V for 0.7 nm (Zheng et al., IEEE Transactions on Electron Devices, 2022).", "limits": "There is no silicon channel, gate metal or fixed charge, and the layer was put at the interface by hand. The potentials have no explicit long-range electrostatics. PET-MAD's energies favour large dipoles more than r²SCAN's do, so it probably exaggerates differences between layers. The slab's free faces can set its gap. The melt's height is fixed by an assumed volume for each oxide, which the added thickness mostly repeats.", "note": "This is one small glass. Its step scatters from glass to glass by 0.6 to 1.2 V, depending on the layer, so only the mean of many is a prediction. A state's shares are as the DFT code divides it among the atoms, and another division would give other shares.", "zero_of_the_shifts": "The blank only adds HfO₂ to HfO₂, which should shift nothing, yet its vacuum step lies 0.41 ± 0.05 V from that of the stack with no layer, for an unknown cause. So the zero of these shifts is unsure by about that much, and those from the blank were mostly more negative than the measured ones.", "threshold_shift_of_all_cells_V": {"mean": -0.667, "standard_error": 0.079, "cells": 128, "mean_from_the_stack_with_no_layer": -0.257}, "r2SCAN": {"vacuum_step_hafnia_less_silica_eV": -2.332, "slab_gap_eV": 3.936, "highest_filled_state_shares": {"O": 0.96, "Si": 0.03, "Hf": 0.0, "Y": 0.01}, "lowest_empty_state_shares": {"O": 0.39, "Si": 0.0, "Hf": 0.61, "Y": 0.0}, "threshold_shift_V": 0.923, "largest_force_left_eV_per_angstrom": 0.107, "dopants": {"Y": {"effective_coordination_number": 5.14, "oxygen_bond_angstrom": 2.244, "share_of_its_oxygens_on_Si": 0.5, "share_of_its_oxygens_on_Hf": 0.42}}, "Si_O_Si_bridges": 39, "oxygens_on_one_Si": 18, "O_O_bonds": 0}, "structure_from_the_learned_potentials": {"cell_angstrom": [10.5, 10.5, 31.0], "elements": "O O Si O O O O O O O Si O O O Si Si O O Si Si O O Si Si O O Si O Si Si O Si Si Si Si Si O Si Si O Si O Si O O O O O Si O O O O O O Si O O O O O O O Si O O Si O O O O O Hf O O Hf O O O O O Hf Hf Hf O Hf O O O O Hf O O O Hf O O Hf Hf O O O O O O O Hf O O O Hf Hf Hf O O O O O O O O Hf O O O Hf Hf Hf O Hf O Hf O O Hf O O O O Hf Hf Hf O O Y O O Y Y Y O O O Y O Y O O O Y O Y Y O Y O O O O O Y O Y O", "tags": "010111010010110100001001011111000111000000000101000011110111110111111000211212212211112222212211112211211212211121122121221121121222211211221221111111111111111111111111111111", "positions_angstrom": [[8.918, 8.432, 8.609], [3.214, 0.725, 12.448], [9.775, 1.052, 7.376], [8.022, 10.154, 10.36], [6.671, 5.396, 16.386], [5.635, 0.455, 11.268], [4.837, 8.443, 8.207], [8.86, 5.85, 18.225], [6.283, 1.078, 8.823], [0.777, 1.049, 6.788], [4.779, 1.438, 16.209], [5.702, 6.305, 5.779], [0.298, 9.669, 10.275], [5.768, 7.166, 13.8], [7.134, 6.383, 6.651], [2.716, 0.584, 14.009], [3.78, 4.45, 5.524], [2.109, 9.531, 5.664], [1.842, 8.138, 6.505], [5.511, 2.351, 8.178], [6.342, 1.748, 15.836], [2.535, 3.349, 7.478], [4.111, 5.93, 6.175], [8.118, 3.752, 10.689], [6.579, 3.515, 7.955], [1.88, 1.849, 14.592], [0.595, 0.789, 10.09], [4.919, 6.702, 10.204], [0.643, 9.018, 15.073], [9.222, 9.031, 10.12], [4.159, 5.885, 7.799], [8.142, 3.76, 7.677], [2.794, 3.078, 9.047], [0.0, 2.76, 12.258], [1.994, 4.84, 11.448], [9.7, 3.953, 14.656], [8.94, 2.442, 7.076], [2.239, 0.499, 6.362], [9.228, 8.556, 7.019], [8.087, 7.658, 6.249], [5.133, 6.892, 8.642], [8.111, 5.044, 6.652], [3.501, 2.99, 6.213], [4.367, 2.756, 9.246], [4.866, 2.257, 6.703], [0.136, 1.348, 11.547], [2.849, 6.98, 5.856], [7.137, 4.793, 11.386], [3.508, 9.333, 8.537], [3.264, 0.193, 7.643], [6.653, 6.576, 8.194], [2.259, 8.384, 8.074], [9.064, 7.92, 11.255], [0.931, 5.996, 11.566], [1.455, 3.493, 12.321], [4.231, 10.218, 11.587], [0.204, 7.961, 6.562], [2.335, 4.326, 9.949], [7.542, 2.228, 10.83], [0.041, 7.644, 14.458], [4.495, 9.061, 12.706], [8.581, 4.925, 14.006], [8.663, 4.085, 9.188], [6.911, 0.812, 10.32], [3.558, 9.746, 10.153], [9.056, 3.369, 16.032], [5.336, 8.729, 14.113], [1.871, 1.74, 9.6], [9.54, 3.828, 11.522], [9.102, 10.183, 6.767], [2.8, 1.732, 5.431], [9.939, 0.973, 8.996], [10.403, 7.926, 25.142], [5.169, 10.296, 21.847], [10.322, 2.21, 20.074], [6.903, 2.678, 25.145], [1.774, 2.467, 21.659], [1.656, 3.972, 25.517], [3.403, 1.203, 23.755], [5.186, 2.57, 21.388], [10.401, 9.178, 23.559], [3.403, 2.677, 25.143], [7.18, 6.841, 17.713], [10.428, 8.898, 21.476], [3.344, 10.179, 19.824], [8.743, 6.283, 20.33], [8.653, 1.533, 25.569], [3.403, 6.454, 23.757], [6.904, 6.453, 23.757], [8.652, 9.222, 25.517], [8.653, 5.341, 24.044], [1.679, 10.335, 21.839], [10.404, 6.456, 23.753], [1.652, 1.531, 25.567], [1.648, 0.988, 20.036], [3.972, 2.843, 16.395], [8.988, 1.223, 17.816], [0.129, 3.629, 21.528], [3.403, 7.927, 25.144], [5.153, 1.531, 25.568], [7.724, 2.515, 20.172], [5.122, 6.798, 18.022], [10.402, 1.204, 23.756], [1.787, 9.767, 14.174], [5.198, 7.811, 21.507], [5.154, 6.781, 25.569], [5.08, 6.415, 20.056], [6.902, 9.177, 23.56], [10.402, 3.928, 23.562], [7.659, 8.443, 16.842], [6.933, 8.991, 21.397], [8.752, 0.774, 19.786], [6.904, 7.926, 25.144], [1.68, 5.027, 21.857], [10.396, 7.432, 20.001], [5.149, 3.972, 25.518], [8.65, 3.973, 25.519], [3.491, 5.013, 19.897], [6.903, 1.204, 23.757], [6.787, 5.097, 19.892], [8.655, 6.781, 25.569], [5.153, 0.091, 24.044], [8.626, 7.773, 21.76], [0.831, 3.336, 17.516], [3.403, 3.927, 23.559], [3.459, 3.626, 21.402], [6.783, 3.815, 21.422], [1.652, 0.091, 24.042], [5.113, 5.093, 21.894], [5.153, 5.341, 24.045], [5.152, 9.221, 25.517], [8.652, 0.092, 24.044], [6.903, 3.926, 23.561], [1.666, 5.979, 18.238], [3.4, 8.935, 21.45], [1.651, 9.222, 25.515], [10.399, 4.864, 20.008], [8.655, 4.828, 21.881], [3.403, 9.176, 23.56], [10.403, 2.677, 25.145], [1.642, 6.372, 20.181], [1.652, 5.342, 24.045], [1.652, 6.781, 25.569], [6.983, 10.258, 19.772], [7.789, 10.335, 15.978], [3.308, 5.093, 12.348], [9.87, 2.579, 13.754], [4.794, 6.316, 15.668], [0.879, 6.313, 16.312], [5.127, 0.995, 19.857], [1.461, 8.48, 16.419], [6.57, 9.709, 14.371], [4.03, 0.588, 15.002], [3.199, 9.345, 17.596], [8.66, 10.372, 21.834], [9.716, 6.509, 12.635], [3.287, 7.614, 19.81], [3.21, 2.41, 19.602], [7.102, 7.532, 19.744], [5.372, 5.829, 12.068], [0.604, 4.726, 14.734], [2.816, 4.017, 17.925], [2.866, 3.892, 14.284], [1.762, 0.523, 17.927], [9.35, 3.611, 18.309], [4.778, 0.481, 17.545], [10.477, 10.145, 19.884], [5.046, 4.512, 14.185], [1.677, 7.803, 21.75], [2.85, 5.375, 15.928], [0.483, 1.429, 16.471], [4.41, 8.485, 15.494], [6.853, 3.797, 15.031], [10.01, 10.132, 15.467]]}, "structure_after_r2SCAN": {"cell_angstrom": [10.5, 10.5, 31.0], "elements": "O O Si O O O O O O O Si O O O Si Si O O Si Si O O Si Si O O Si O Si Si O Si Si Si Si Si O Si Si O Si O Si O O O O O Si O O O O O O Si O O O O O O O Si O O Si O O O O O Hf O O Hf O O O O O Hf Hf Hf O Hf O O O O Hf O O O Hf O O Hf Hf O O O O O O O Hf O O O Hf Hf Hf O O O O O O O O Hf O O O Hf Hf Hf O Hf O Hf O O Hf O O O O Hf Hf Hf O O Y O O Y Y Y O O O Y O Y O O O Y O Y Y O Y O O O O O Y O Y O", "tags": "010111010010110100001001011111000111000000000101000011110111110111111000211212212211112222212211112211211212211121122121221121121222211211221221111111111111111111111111111111", "positions_angstrom": [[8.918, 8.432, 8.609], [3.409, 0.721, 12.364], [9.775, 1.052, 7.376], [8.102, 10.167, 10.328], [7.128, 5.333, 16.029], [5.75, 0.398, 11.241], [4.837, 8.443, 8.207], [9.525, 5.847, 17.811], [6.283, 1.078, 8.823], [0.777, 1.049, 6.788], [5.22, 1.416, 15.936], [5.702, 6.305, 5.779], [0.366, 9.625, 10.169], [6.057, 7.125, 13.642], [7.134, 6.383, 6.651], [2.985, 0.537, 13.917], [3.78, 4.45, 5.524], [2.109, 9.531, 5.664], [1.842, 8.138, 6.505], [5.511, 2.351, 8.178], [6.732, 1.723, 15.412], [2.535, 3.349, 7.478], [4.111, 5.93, 6.175], [8.248, 3.687, 10.696], [6.579, 3.515, 7.955], [2.183, 1.816, 14.479], [0.645, 0.749, 10.039], [4.941, 6.702, 10.196], [0.954, 8.939, 14.979], [9.275, 9.035, 10.086], [4.159, 5.885, 7.799], [8.142, 3.76, 7.677], [2.794, 3.078, 9.047], [0.203, 2.666, 12.194], [2.094, 4.848, 11.401], [10.045, 3.927, 14.584], [8.94, 2.442, 7.076], [2.239, 0.499, 6.362], [9.228, 8.556, 7.019], [8.087, 7.658, 6.249], [5.133, 6.892, 8.642], [8.111, 5.044, 6.652], [3.501, 2.99, 6.213], [4.367, 2.756, 9.246], [4.866, 2.257, 6.703], [0.309, 1.213, 11.561], [2.849, 6.98, 5.856], [7.344, 4.71, 11.529], [3.508, 9.333, 8.537], [3.264, 0.193, 7.643], [6.653, 6.576, 8.194], [2.259, 8.384, 8.074], [9.101, 7.955, 11.243], [1.034, 6.0, 11.546], [1.626, 3.453, 12.233], [4.356, 10.161, 11.522], [0.204, 7.961, 6.562], [2.35, 4.365, 9.883], [7.588, 2.206, 10.806], [0.347, 7.571, 14.376], [4.643, 8.999, 12.632], [8.994, 4.92, 13.873], [8.663, 4.085, 9.188], [6.98, 0.799, 10.276], [3.593, 9.727, 10.14], [9.341, 3.368, 15.925], [5.599, 8.67, 13.951], [1.89, 1.739, 9.572], [9.718, 3.645, 11.402], [9.102, 10.183, 6.767], [2.8, 1.732, 5.431], [9.939, 0.973, 8.996], [11.018, 7.777, 24.818], [5.753, 10.167, 21.524], [10.87, 2.068, 19.821], [7.517, 2.53, 24.82], [2.366, 2.353, 21.337], [2.27, 3.823, 25.192], [4.018, 1.054, 23.43], [5.795, 2.45, 21.053], [11.016, 9.029, 23.234], [4.018, 2.528, 24.818], [7.733, 6.712, 17.36], [11.038, 8.79, 21.153], [3.901, 10.045, 19.476], [9.359, 6.202, 19.998], [9.268, 1.384, 25.244], [4.018, 6.305, 23.432], [7.519, 6.304, 23.432], [9.266, 9.073, 25.192], [9.268, 5.192, 23.719], [2.277, 10.219, 21.524], [11.019, 6.307, 23.428], [2.267, 1.382, 25.242], [2.226, 0.886, 19.727], [4.422, 2.807, 16.143], [9.42, 1.131, 17.556], [0.715, 3.517, 21.207], [4.018, 7.778, 24.819], [5.767, 1.382, 25.244], [8.301, 2.37, 19.885], [5.694, 6.634, 17.76], [11.017, 1.056, 23.431], [2.103, 9.697, 14.095], [5.822, 7.681, 21.215], [5.768, 6.632, 25.244], [5.684, 6.279, 19.756], [7.517, 9.028, 23.235], [11.017, 3.779, 23.238], [8.049, 8.372, 16.534], [7.526, 8.842, 21.075], [9.328, 0.631, 19.502], [7.519, 7.777, 24.819], [2.282, 4.89, 21.554], [11.019, 7.326, 19.707], [5.764, 3.823, 25.192], [9.264, 3.824, 25.194], [4.09, 4.867, 19.593], [7.518, 1.055, 23.432], [7.465, 4.926, 19.507], [9.27, 6.632, 25.244], [5.768, -0.058, 23.719], [9.231, 7.646, 21.44], [1.216, 3.258, 17.323], [4.017, 3.778, 23.234], [4.064, 3.479, 21.075], [7.395, 3.696, 21.095], [2.266, -0.057, 23.717], [5.749, 4.968, 21.559], [5.767, 5.193, 23.72], [5.767, 9.072, 25.192], [9.266, -0.057, 23.719], [7.517, 3.777, 23.236], [2.246, 5.906, 18.024], [4.015, 8.822, 21.127], [2.266, 9.073, 25.19], [10.949, 4.752, 19.701], [9.251, 4.726, 21.568], [4.018, 9.027, 23.235], [11.018, 2.528, 24.82], [2.267, 6.263, 19.94], [2.267, 5.193, 23.72], [2.266, 6.632, 25.244], [7.565, 10.109, 19.474], [8.122, 10.303, 15.719], [3.441, 5.095, 12.253], [10.126, 2.522, 13.714], [5.158, 6.218, 15.527], [1.166, 6.233, 16.265], [5.706, 0.866, 19.532], [1.766, 8.421, 16.321], [6.832, 9.649, 14.177], [4.303, 0.482, 14.908], [3.662, 9.376, 17.185], [9.271, 10.234, 21.528], [9.861, 6.596, 12.602], [3.924, 7.445, 19.588], [3.796, 2.278, 19.303], [7.691, 7.386, 19.428], [5.526, 5.796, 11.978], [0.967, 4.63, 14.703], [3.238, 3.906, 17.661], [3.148, 3.859, 14.129], [2.276, 0.535, 17.624], [9.707, 3.52, 18.094], [5.376, 0.458, 17.26], [11.066, 10.021, 19.551], [5.315, 4.486, 13.98], [2.28, 7.7, 21.473], [3.216, 5.297, 15.763], [0.828, 1.377, 16.264], [4.729, 8.409, 15.362], [7.197, 3.759, 14.598], [10.324, 10.071, 15.293]]}, "run_times": ["melt and quench of 2 cells with the learned potential PET-MAD, 64 runs (174 atoms): 2,222 to 5,512 s each on 4 vCPUs (AMD EPYC, Intel Xeon).", "r²SCAN relaxation, 128 runs (174 atoms): 111 to 937 s each on 16 vCPUs (AMD EPYC, Intel Xeon).", "HSE06 single point, 4 runs (174 atoms): 446 to 554 s each on 16 vCPUs (AMD EPYC)."]}